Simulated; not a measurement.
{"formula": "NiPtTe4", "space_group": "P2/m", "property": "electric field gradients and quadrupole couplings", "method": {"name": "r²SCAN+rVV10", "program": "our DFT code", "known_error": "These runs use's own PAW data, which differ from the ground state's."}, "notes": ["The gradients are for atoms at rest. Vzz is the tensor's principal value of largest size. A coupling is the size of eQVzz/h, for the isotope's tabulated quadrupole moment Q (Stone, IAEA, INDC(NDS)-0833, 2021). A site's number counts its element's sites in the structure's order.", "Spin–orbit coupling is left out, which can move the gradients at and beside Pt and Te. In our tests it moved some heavy elements' by next to nothing, and Bi's in Bi₂Se₃ by over half.", "We haven't compared a gradient at Pt with measurement, so the known error doesn't cover it."], "caution": "Some of these results are doubtful; see the notes after them.", "values": {"sites": {"Ni": {"Vzz_1e21_V_per_m2": -1.0, "asymmetry": 0.54, "isotope": "61Ni", "quadrupole_coupling_size_MHz": 3.92, "highest_NQR_line_MHz": 2.06}, "Pt": {"Vzz_1e21_V_per_m2": 7.1, "asymmetry": 0.3, "Vzz_axis": "at 55° to its shortest bond (to Te)"}, "Te1": {"Vzz_1e21_V_per_m2": -7.17, "asymmetry": 0.3}, "Te2": {"Vzz_1e21_V_per_m2": -10.5, "asymmetry": 0.63}}}, "structure": {"cell": {"a": 5.285, "b": 3.946, "c": 6.851, "beta": 90.54}, "sites": [["Ni", "1a", 0, 0, 0], ["Pt", "1f", 0, 0.5, 0.5], ["Te", "2m", 0.2602, 0, 0.3276], ["Te", "2n", 0.2453, 0.5, 0.8448]], "relaxed_in": "r²SCAN+rVV10", "starting_structure": "a calculated one from the Alexandria database"}, "ground_state": {"method": "r²SCAN+rVV10", "program": "our DFT code", "energy_above_hull_meV_per_atom": 10, "magnetic_order": "none"}, "notes_on_the_results": {"notes": ["By Löwdin's projections in our DFT code, Pt's d orbitals hold 8.93 electrons, and dxy + dx²−y² − (dxz + dyz)/2 − dz² is −0.03, with z along the axis of Vzz. These counts move charge from anions to cations, so they compare only between sites with like neighbours, and to about 0.03 electron. A positive imbalance makes Vzz more positive, but uneven p orbitals, which aren't counted, often outweigh it.", "The gradient at Pt is what is left of large parts that cancel.", "The gradient at Ni is less sure than the known error says. In our repeats of gradients over 0.3 × 10²¹ V/m² that passed our other checks, our DFT code's and VASP's sizes differed by over a quarter at 17 of 48 sites of Ni, against 4% of the sites of most other elements.", "At Ni, Te1 and Te2, a coarser mesh of k-points may change the gradient by up to a quarter, or by 0.04 × 10²¹ V/m² where it is small."]}, "run_times": {"this_property": ["Our DFT code, r²SCAN+rVV10 single point with electric field gradients (6 atoms, 2,688 k-points): 51 s on 16 vCPUs (Intel Xeon).", "Our DFT code, r²SCAN+rVV10 single point with electric field gradients on a coarser k-mesh as a check (6 atoms, 1,296 k-points): 2.2 min on 4 vCPUs (Intel Xeon).", "Our DFT code, r²SCAN+rVV10 single point (6 atoms, 640 k-points): 15 s on 16 vCPUs (AMD EPYC).", "Together these used 27 vCPU-minutes."]}}